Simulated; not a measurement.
{"formula": "BaCu2GeSeS3", "space_group": "P1", "property": "surface energy and band edges", "of": {"face": "(0 0 1)", "terminations": ["half a plane of Ba, with Se at 0.90 Å beneath it as cut", "half a plane of Ba, with S at 0.91 Å beneath it as cut"]}, "method": {"name": "r²SCAN on a slab", "program": "dft"}, "notes": ["The cut leaves half of one plane on each side, and a face that ends in a whole plane can have very different values.", "The slab's two sides differ, so its energy and stress are their means, and any pair of numbers is in the order of the terminations.", "The slab is bare and stoichiometric. A learned potential (PET-OMat) chose its cut and starting positions, from which r²SCAN relaxed it, with its middle held.", "The remaining notes are on the crystal's structure and ground state.", "r²SCAN puts Cu's and Ag's filled d levels too high, so such a compound's gap is typically 0.6 to 1.1 eV too narrow, and can close."], "caution": "Some of these results are doubtful; see the notes after them.", "values": {"mean_surface_energy_J_per_m2": null, "ionisation_energy_eV": null, "electron_affinity_eV": null}, "structure": {"cell": {"a": 6.283, "b": 6.287, "c": 6.332, "alpha": 60.86, "beta": 80.69, "gamma": 61.14}, "sites": [["Ba", "1a", 0, 0, 0], ["Cu", "1a", 0.3333, 0.4901, 0.6599], ["Cu", "1a", 0.6691, 0.4962, 0.3522], ["Ge", "1a", 0.5043, 0.9819, 0.513], ["Se", "1a", 0.4884, 0.3818, 0.1643], ["S", "1a", 0.1747, 0.9377, 0.5024], ["S", "1a", 0.5076, 0.0394, 0.8345], ["S", "1a", 0.8398, 0.6135, 0.5195]], "relaxed_in": "r²SCAN", "starting_structure": "a calculated one from the Open Quantum Materials Database", "slab": {"atoms": 48, "thickness_A": 16.5, "surface_cell": {"a": 6.29, "b": 11.01, "gamma": 88.9}}}, "ground_state": {"method": "r²SCAN", "program": "dft", "energy_above_hull_meV_per_atom": 49, "magnetic_order": "none"}, "notes_on_the_results": {"notes": ["More than 3.5 Å below the face, neighbouring atoms move 0.9 Å against each other as the slab relaxes, so it may no longer be a piece of this crystal. So its figures are unreliable, and none is given as a value.", "The cut breaks 8.7 Ba–S (3.28 to 3.35 Å) and 2.9 Ba–Se (3.33 to 3.34 Å) bonds per nm², besides 2.9 Cu–Se (3.14 Å) contacts, for the two new faces together."], "on_the_method": {"known_error": "None applies, since it gives no value."}}, "run_times": {"this_property": ["The learned potential PET-OMat, first guess at the structure, which DFT may not use (8 atoms): 13 s on 4 vCPUs (AMD EPYC).", "The learned potential PET-OMat, screening and relaxations of candidate slabs, 4 runs (at most 128 atoms): from 64 s (1 face) to 6.2 min (13 faces) on 16 vCPUs, summing to 13 min.", "r²SCAN single point, 9 runs: from 13 s (16 atoms, 105 k-points) to 99 s (48 atoms, 15 k-points, cell with vacuum) on 16 vCPUs, summing to 7.4 min.", "r²SCAN single point, 2 runs (8 atoms): 49 s (180 k-points) and 54 s (200 k-points) on 4 vCPUs (Intel Xeon).", "r²SCAN relaxation in a fixed cell, 3 runs (cell with vacuum): from 19 s (24 atoms, 12 k-points, 4 steps) to 1.9 min (40 atoms, 12 k-points, 11 steps) on 16 vCPUs, summing to 3.1 min.", "r²SCAN single point with band energies (40 atoms, 20 k-points, bands at 20 k-points, cell with vacuum): 46 s on 16 vCPUs (AMD EPYC).", "r²SCAN single point with band energies (8 atoms, 5×5×5 k-mesh, bands at 1 k-point): 37 s on 4 vCPUs (Intel Xeon).", "HSE06 single point with band energies (8 atoms, 5×5×5 k-mesh, bands at 1 k-point): 60 s on 16 vCPUs (AMD EPYC).", "Together these used 6.8 vCPU-hours.", "These runs were for 4 cuts of its faces together."]}}